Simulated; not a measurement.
{"formula": "GeSi3", "space_group": "P-4m2", "property": "a dopant's or impurity's charge states, levels and formation energy", "of": {"defect": "Be on Si's site", "site": ["Si", "2g", 0, 0.5, 0.2549]}, "series": ["Guests on Si's site in GeSi3 (P-4m2)", "Be on Si's site in different crystals"], "results": {"r²SCAN": {"method": {"name": "r²SCAN supercell at one k-point, searched from several starting structures in PBEsol, corrected for its size, and set against HSE06's band edges, with the energies of the states that are stable or nearly so from a larger supercell of 96 atoms at four k-points", "program": "VASP 6.6.1 for the supercells and the alignment of the band edges, and our DFT code for the host's permittivities, gap in HSE06 and competing phases, with our own scripts for the search, the relaxations and the size correction", "known_error": "As it's run here, against 16 measured levels of s and p elements on a site (12 in Si or Ge), this method was 0.09 eV off on average, or 7% of the gap (34% at worst), where guessing mid-gap is 31% off. That passed our mark. It gave no value for 2 more. For impurities of all sorts it missed our pass mark in Ge, since it lacked over a fifth of the levels and it often mistook the change from one guest to another: 29 levels were 24% of the gap off on average, and mostly too high. The tests of the method as it's run here weren't blind: the calculation, and our rules for which values count, were refined after results on those cases had been seen, though nothing was fitted to them. Formation energies were checked only for 8 interstitial 3d metals in Si, and were 0.43 eV (16%) from measured ones on average, and mostly too low.", "formation_energies": "They are VASP's, all lowered by 0.02 eV, which is our DFT code's difference from it on single points at a charge of −2, each with its own elements. That is because VASP's PAW files here are lighter."}, "values": {"host_band_gap_in_HSE06_eV": 0.92, "stable_charges": [0, -1, -2], "further_charges_may_be_stable": true, "transition_levels": [{"charges": "0/-1", "above_valence_band_eV": 0.05, "below_conduction_band_eV": 0.88, "kind": "probably a shallow acceptor"}, {"charges": "-1/-2", "above_valence_band_eV": 0.31, "below_conduction_band_eV": 0.61}], "formation_energy_with_fermi_level_at_valence_band_top_eV": {"0": 2.25, "-1": 2.3, "-2": 2.61}, "formation_energy_with_fermi_level_in_mid_gap_eV": 1.69, "growth_for_these_energies": {"favours_the_defect": "most", "chemical_potentials_from_elements_at_0_K_eV": {"Be": 0.0, "Si": 0.0}, "in_equilibrium_with": ["the phases into which the crystal would decompose, in its place", "elemental Be", "elemental Si"]}, "unpaired_electrons": {"0": 0, "-1": 1, "-2": 0}}, "bader_charges": {"method": "Bader's partition of r²SCAN's density in our DFT code, on VASP's structures and spins, in units of e. They are usually much smaller than formal charges.", "doubt": "For this defect, or for many in silicon, our DFT code warned of the partition, or left some electrons in basins without a nucleus. So all these charges may be far off.", "by_the_cell's_charge": {"0": {"guest": 1.47, "atom_that_it_replaces": 0.17, "nearest_neighbours": [{"element": "Ge", "count": 2, "mean_charge": -0.48, "in_the_perfect_crystal": -0.37}, {"element": "Si", "count": 2, "mean_charge": -0.18, "in_the_perfect_crystal": 0.05}]}, "−1": {"guest": 1.47, "atom_that_it_replaces": 0.17, "nearest_neighbours": [{"element": "Ge", "count": 2, "in_the_perfect_crystal": -0.37}, {"element": "Si", "count": 2, "mean_charge": -0.16, "in_the_perfect_crystal": 0.05}]}, "−2": {"guest": 1.48, "atom_that_it_replaces": 0.17, "nearest_neighbours": [{"element": "Ge", "count": 2, "mean_charge": -0.55, "in_the_perfect_crystal": -0.37}, {"element": "Si", "count": 2, "mean_charge": -0.09, "in_the_perfect_crystal": 0.05}]}}}, "second_code": {"method": "Our DFT code repeated the stable states in r²SCAN as single points on VASP's structures and spins, with its own PAW files and its own energies of the elements. It then searched each for a lower electronic state, with the spin free and the atoms held. The structures, the band edges, any change in a larger supercell and any hydrogen-like estimate are taken from the first calculation, so those aren't checked.", "levels_above_valence_band": {"(0/−1)": {"VASP_eV": 0.05, "dft_eV": 0.04, "difference_as_percent_of_the_gap": -0.8}, "(−1/−2)": {"VASP_eV": 0.31, "dft_eV": 0.29, "difference_as_percent_of_the_gap": -1.6}}, "formation_energy_from_the_elements_in_mid_gap": {"VASP_eV": 1.7, "dft_eV": 1.69, "difference_as_percent": -0.9}, "search_by_charge": {"0": "It found no state more than 0.05 eV lower.", "−1": "It found no state more than 0.05 eV lower.", "−2": "It found no state more than 0.05 eV lower."}}}, "HSE06": {"method": {"name": "HSE06 supercell at one k-point, with the atoms relaxed from where r²SCAN left them after a search in PBEsol, and corrected for its size, with r²SCAN's changes of energy in a larger supercell of 96 atoms at four k-points", "program": "Our DFT code, after the semilocal runs in VASP 6.6.1, with our own scripts for the search, the relaxations and the size correction", "known_error": "As it's run here, against 18 measured levels of s and p elements on a site (13 in Si or Ge), this method was 0.08 eV off on average, or 9% of the gap (36% at worst), and mostly too high, where guessing mid-gap is 32% off. That passed our mark. For impurities of all sorts it missed our pass mark in Ge, since it lacked over a fifth of the levels and it often mistook the change from one guest to another: 30 levels were 24% of the gap off on average, and mostly too high. The tests of the method as it's run here weren't blind: the calculation, and our rules for which values count, were refined after results on those cases had been seen, though nothing was fitted to them."}, "values": {"host_band_gap_eV": 0.91, "stable_charges": [0, -1, -2], "further_charges_may_be_stable": true, "transition_levels": [{"charges": "0/-1", "above_valence_band_eV": 0.14, "below_conduction_band_eV": 0.77, "doubt": "Its hole may be widely spread, which in so small a cell makes it too deep"}, {"charges": "-1/-2", "above_valence_band_eV": 0.41, "below_conduction_band_eV": 0.5, "doubt": "Its hole may be widely spread, which in so small a cell makes it too deep"}]}}, "DD-RSH-CAM": {"method": {"name": "DD-RSH-CAM supercell at one k-point, with the atoms relaxed from where r²SCAN left them after a search in PBEsol, and corrected for its size, with r²SCAN's changes of energy in a larger supercell of 96 atoms at four k-points", "program": "Our DFT code, after the semilocal runs in VASP 6.6.1, with our own scripts for the search, the relaxations and the size correction", "known_error": "As it's run here, against 16 measured levels of s and p elements on a site (13 in Si or Ge), this method was 0.10 eV off on average, or 10% of the gap (42% at worst), and mostly too high, where guessing mid-gap is 31% off. That passed our mark. It gave no value for 2 more. For impurities of all sorts it missed our pass mark in Ge, since it lacked over a fifth of the levels and it often mistook the change from one guest to another: 30 levels were 23% of the gap off on average, and mostly too high. The tests of the method as it's run here weren't blind: the calculation, and our rules for which values count, were refined after results on those cases had been seen, though nothing was fitted to them."}, "values": {"host_band_gap_eV": 0.86, "stable_charges": [0, -1, -2], "further_charges_may_be_stable": true, "transition_levels": [{"charges": "0/-1", "above_valence_band_eV": 0.18, "below_conduction_band_eV": 0.68, "doubt": "Its hole may be widely spread, which in so small a cell makes it too deep"}, {"charges": "-1/-2", "above_valence_band_eV": 0.43, "below_conduction_band_eV": 0.43, "doubt": "Its hole may be widely spread, which in so small a cell makes it too deep"}]}}}, "formation_energy_from_the_elements_in_mid_gap": {"about": "The guest comes from its element at 0 K, and any atom that it replaces returns to its own, so no compound limits their chemical potentials. The Fermi level is in the middle of HSE06's gap, and each method has its own lowest charge there. The elements have r²SCAN's structures and magnetic orders in each method, but for weak moments and moves worth under 0.05 eV, and any change that r²SCAN found in a larger supercell is added in each. Unless it's noted otherwise, the r²SCAN and rev-vdW-DF2 values are VASP's, shifted by our DFT code's difference from it on single points in r²SCAN. The HSE06 value comes from the same code and supercells as its levels, with no dispersion forces. The rev-vdW-DF2 value comes from single points in VASP on r²SCAN's structures and spins, at each charge within 0.5 eV of the lowest in r²SCAN. HSE06's and rev-vdW-DF2's formation energies haven't been checked against measurements.", "r²SCAN": {"program": "VASP, shifted towards our DFT code", "charge": -2, "energy_eV": 1.69}, "HSE06": {"program": "our DFT code", "charge": -2, "energy_eV": 1.7, "by_charge_with_fermi_level_at_valence_band_top_eV": {"0": 2.06, "−1": 2.21, "−2": 2.62}}, "rev-vdW-DF2": {"program": "VASP, shifted towards our DFT code", "charge": -2, "energy_eV": 1.31}, "agreement": {"on_the_sign": "they agree", "spread_eV": 0.39, "spread_as_percent_of_the_mean_size": 25}}, "explaining_quantities": {"about": "These are for the first supercell, and the charges that came out stable, except those whose energy is only an estimate. Each functional relaxes from the last one's structure, and stops once it's predicted to gain under 8 meV more (16 in r²SCAN, after its first step), so distances may be a few hundredths of an Å off its own minimum, or still the last one's. One k-point can split bonds that should be equal, by as much as 6% for a soft centre in a narrow gap, and so a splitting of that size doesn't show a real distortion. A guest's move off its site may be false too. Orbitals are Kohn–Sham ones at the supercell's one k-point, which misses the band edges, and count from that functional's own valence-band top with no correction for the cell's charge, so they aren't transition levels. The nearest atoms needn't all be bonded.", "host_band_edges_on_r²SCAN's_structure_with_the_mean_potentials_aligned": {"r²SCAN": {"valence_band_top_eV": 0.0, "conduction_band_bottom_eV": 0.57}, "HSE06": {"valence_band_top_eV": -0.23, "conduction_band_bottom_eV": 0.69}}, "host_static_permittivity_in_r²SCAN_principal_values": [12.4, 12.4, 12.4], "r²SCAN": {"moments_and_shares": "within VASP's atomic spheres", "nearest_atoms_of_the_replaced_atom_Å": {"Si": [2.36, 2.36], "Ge": [2.39, 2.39]}, "by_charge": {"0": {"no_atom_moved_in_this_functional": true, "nearest_atoms_Å": {"Si": [2.18, 2.19], "Ge": [2.31, 2.32]}, "guest_off_its_site_Å": 0.1, "largest_move_of_a_host_atom_Å": 0.16, "the_cell's_moment_μB": 0, "highest_filled_orbital": {"eV": -0.39, "percent_on_the_guest": 8}, "lowest_empty_orbital": {"eV": 0.19, "percent_on_the_guest": 5}}, "-1": {"nearest_atoms_Å": {"Si": [2.21, 2.21], "Ge": [2.27, 2.27]}, "guest_off_its_site_Å": 0.04, "largest_move_of_a_host_atom_Å": 0.15, "the_cell's_moment_μB": 1, "moment_on_the_guest_μB": 0.04, "highest_filled_orbital": {"eV": 0.04, "percent_on_the_guest": 5}, "lowest_empty_orbital": {"eV": 0.22, "percent_on_the_guest": 6}}, "-2": {"no_atom_moved_in_this_functional": true, "nearest_atoms_Å": {"Si": [2.21, 2.22], "Ge": [2.22, 2.22]}, "guest_off_its_site_Å": 0.0, "largest_move_of_a_host_atom_Å": 0.17, "the_cell's_moment_μB": 0, "highest_filled_orbital": {"eV": 0.08, "percent_on_the_guest": 6}, "lowest_empty_orbital": {"eV": 1.24, "percent_on_the_guest": 0}}}}, "HSE06": {"moments_and_shares": "Hirshfeld's and Voronoi's, in our DFT code", "nearest_atoms_of_the_replaced_atom_Å": {"Si": [2.36, 2.36], "Ge": [2.39, 2.39]}, "by_charge": {"0": {"nearest_atoms_Å": {"Si": [2.19, 2.19], "Ge": [2.32, 2.33]}, "guest_off_its_site_Å": 0.1, "largest_move_of_a_host_atom_Å": 0.15, "the_cell's_moment_μB": 0, "highest_filled_orbital": {"eV": -0.41, "percent_on_the_guest": 8}, "lowest_empty_orbital": {"eV": 0.41, "percent_on_the_guest": 7}}, "-1": {"nearest_atoms_Å": {"Si": [2.21, 2.21], "Ge": [2.28, 2.28]}, "guest_off_its_site_Å": 0.04, "largest_move_of_a_host_atom_Å": 0.15, "the_cell's_moment_μB": 1, "moment_on_the_guest_μB": 0.06, "highest_filled_orbital": {"eV": 0.01, "percent_on_the_guest": 5}, "lowest_empty_orbital": {"eV": 0.45, "percent_on_the_guest": 8}}, "-2": {"nearest_atoms_Å": {"Si": [2.22, 2.22], "Ge": [2.23, 2.23]}, "guest_off_its_site_Å": 0.0, "largest_move_of_a_host_atom_Å": 0.16, "the_cell's_moment_μB": 0, "highest_filled_orbital": {"eV": 0.05, "percent_on_the_guest": 6}, "lowest_empty_orbital": {"eV": 1.62, "percent_on_the_guest": 1}}}}, "DD-RSH-CAM": {"moments_and_shares": "Hirshfeld's and Voronoi's, in our DFT code", "nearest_atoms_of_the_replaced_atom_Å": {"Si": [2.36, 2.36], "Ge": [2.39, 2.39]}, "by_charge": {"0": {"nearest_atoms_Å": {"Si": [2.18, 2.19], "Ge": [2.32, 2.33]}, "guest_off_its_site_Å": 0.1, "largest_move_of_a_host_atom_Å": 0.15, "the_cell's_moment_μB": 0, "highest_filled_orbital": {"eV": -0.4, "percent_on_the_guest": 8}, "lowest_empty_orbital": {"eV": 0.48, "percent_on_the_guest": 7}}, "-1": {"nearest_atoms_Å": {"Si": [2.2, 2.21], "Ge": [2.27, 2.28]}, "guest_off_its_site_Å": 0.04, "largest_move_of_a_host_atom_Å": 0.15, "the_cell's_moment_μB": 1, "moment_on_the_guest_μB": 0.06, "highest_filled_orbital": {"eV": 0.02, "percent_on_the_guest": 6}, "lowest_empty_orbital": {"eV": 0.5, "percent_on_the_guest": 8}}, "-2": {"no_atom_moved_in_this_functional": true, "nearest_atoms_Å": {"Si": [2.21, 2.22], "Ge": [2.22, 2.22]}, "guest_off_its_site_Å": 0.0, "largest_move_of_a_host_atom_Å": 0.17, "the_cell's_moment_μB": 0, "highest_filled_orbital": {"eV": 0.04, "percent_on_the_guest": 6}, "lowest_empty_orbital": {"eV": 1.53, "percent_on_the_guest": 1}}}}}, "structure": {"host": {"relaxed_in": "r²SCAN", "relaxed_by": "our DFT code", "cell": {"a": 3.886, "c": 5.493}, "sites": [["Ge", "1a", 0, 0, 0], ["Si", "1c", 0.5, 0.5, 0.5], ["Si", "2g", 0, 0.5, 0.2549]], "starting_structure": "an ordered model of a disordered alloy, made by putting other elements into a structure from the Materials Project or the Crystallography Open Database and relaxing it with the learned potential PET-OMat"}, "defect_in_r²SCAN": {"supercell_vectors_Å": [[-3.886, -7.771, -5.493], [3.886, -7.771, 5.493], [-7.771, 3.886, 5.493]], "the_16_nearest_atoms_from_the_guest_by_charge_Å": {"0": [["Si", -1.85, 0.0, 1.16], ["Si", 1.85, 0.0, 1.17], ["Ge", 0.0, 1.78, -1.47], ["Ge", 0.0, -1.79, -1.47], ["Si", -1.95, -1.9, 2.58], ["Si", 1.96, -1.9, 2.58], ["Si", -1.96, 1.9, 2.58], ["Si", 1.95, 1.91, 2.59], ["Si", 0.0, 3.81, -0.09], ["Si", 0.01, -3.81, -0.09], ["Si", 3.86, 0.0, -0.04], ["Si", -3.86, 0.0, -0.05], ["Si", 1.92, -1.94, -2.88], ["Si", 1.92, 1.94, -2.89], ["Si", -1.91, 1.94, -2.89], ["Si", -1.92, -1.95, -2.88]], "-1": [["Si", -1.84, 0.0, 1.23], ["Si", 1.84, 0.0, 1.23], ["Ge", 0.0, 1.8, -1.37], ["Ge", 0.0, -1.81, -1.38], ["Si", -1.95, -1.91, 2.63], ["Si", 1.95, -1.91, 2.63], ["Si", -1.95, 1.91, 2.63], ["Si", 1.95, 1.91, 2.63], ["Si", 0.01, 3.84, -0.05], ["Si", 0.01, -3.84, -0.05], ["Si", -3.86, 0.0, 0.0], ["Si", 3.86, 0.0, 0.0], ["Si", -1.91, 1.95, -2.82], ["Si", 1.91, 1.94, -2.82], ["Si", -1.91, -1.95, -2.82], ["Si", 1.92, -1.94, -2.82]], "-2": [["Si", 1.82, 0.01, 1.26], ["Si", -1.82, 0.0, 1.26], ["Ge", 0.0, -1.8, -1.29], ["Ge", 0.0, 1.81, -1.29], ["Si", 1.96, -1.89, 2.65], ["Si", -1.95, -1.9, 2.65], ["Si", 1.96, 1.91, 2.66], ["Si", -1.96, 1.9, 2.66], ["Si", 0.01, -3.85, -0.03], ["Si", 3.85, 0.0, 0.04], ["Si", 0.0, 3.85, -0.03], ["Si", -3.85, -0.01, 0.04], ["Si", -1.89, 1.96, -2.78], ["Si", 1.9, -1.95, -2.78], ["Si", 1.9, 1.96, -2.78], ["Si", -1.89, -1.96, -2.78]]}}}, "notes": {"on all the methods": ["Charges from 0 to −2 were calculated, in a supercell of 48 atoms whose images lie 10.3 Å apart. There, at one mean-value k-point, away from Γ, VASP relaxed 38 defect structures with PBEsol, and then, with r²SCAN, the best at each charge that the defect held. A relaxation stops, often at its first step in the second functional, once it is predicted to gain under 4 meV more in the first or 8 meV in the second (16 after its first step), and that gain is counted. One that runs out of steps may have up to 50 meV left. The size correction (after Kumagai and Oba) uses a static permittivity of 12.4. Of the structures in PBEsol, 20 began from random distortions on the reported site, at charges of 0, −1 and −2, and nine of these came to no usable end. Where PBEsol left other forms near the best there, the lowest few were relaxed in r²SCAN too. That stage found no clearly lower state that is counted. Each of two sites of Si had its own search through the charges. The numbers here are for the site Si2, on which the defect costs least in r²SCAN, to within 0.05 eV, at a charge of 0.", "No run was made at a positive charge, since the search stops where PBEsol shows no level of the defect's own for more holes, so such a state isn't ruled out.", "The levels on the other site are only for information, and are from r²SCAN's energies in the first supercell, counted from HSE06's valence-band top. On Si1 it costs 0.21 eV more in mid-gap, and has (0/−1) at 0.21 eV; (−1/−2) at 0.45 eV.", "Only the nearest neighbours are listed, so longer bonds may be left out.", "An element's sites are numbered in the order in which the structure lists them.", "Every value leaves out spin–orbit coupling, which in r²SCAN narrows the host's gap by 0.04 eV (7%).", "The host was relaxed with its symmetry kept. On a coarser k-mesh that both codes took, VASP's gap with the supercell's PAW files differs from our DFT code's in HSE06 by +0.010 eV (+1.1%), and in DD-RSH-CAM by +0.031 eV (+3.5%).", "DD-RSH-CAM's share of exact exchange comes from the electronic permittivity in r²SCAN, and wasn't made self-consistent. Fitted to the screening in the random-phase approximation on r²SCAN's bands, its inverse range is 1.23 Å⁻¹.", "The search can still miss a lower structure. In 91 settled defects of a random sample, twelve further random starting structures at each charge that they held lowered the least energy at some Fermi level by over 0.1 eV in 11, in r²SCAN's first supercell. The median of those falls was 0.4 eV (17% of the gap), and the largest 1.9 eV. Counting unstable charges too, 27 of 424 states fell by over 0.1 eV. This record's values include no such further random structures.", "To scale any error here, 0.1 eV is 11% of this crystal's gap in HSE06. The tests and other runs of ours that the methods' notes cite mostly used earlier builds of the programs."], "on r²SCAN": ["Aligned by the mean electrostatic potential, HSE06's valence-band top lies 0.23 eV below r²SCAN's, and its conduction-band bottom 0.12 eV above r²SCAN's, whose gap is 0.57 eV with the supercell's settings. Unless it is said below, a deep level stays put while those edges move, so its depth changes by that edge's shift.", "With r²SCAN, VASP also relaxed the states that are stable or nearly so in a larger supercell, of 96 atoms whose images lie 13.5 Å apart, and corrected them likewise. That changed their energies by +0.28 eV at 0, +0.11 eV at −1 and −0.05 eV at −2. In that cell they and the perfect crystal were last relaxed with four k-points in place of one, which by itself changed their energies by up to 0.01 eV, except that a state with a trapped or a widely spread carrier kept one, and takes that change from a state without it. The results include those changes, while the structures and the relaxation that follows a capture are the first cell's. Any other charge takes the change of the nearest one that was repeated. Counting from the valence-band top, the first cell alone gave (0/−1) at 0.22 eV; (−1/−2) at 0.47 eV. A still larger cell might move (0/−1) and (−1/−2) by up to as much again, either way.", "At a charge of 0 and −1 the hole has a wide orbital made of the band's own states, so that hole's energy is counted from the valence-band top, and moves with it from r²SCAN to HSE06.", "At a charge of −2, it has 2 Si at 2.22 Å and 2 Ge at 2.22 Å, where Si had 2 Si at 2.36 Å and 2 Ge at 2.39 Å. At a charge of −1, with one unpaired electron and 32% of the atoms' spin on two Ge and one Be, it has 2 Si at 2.21 Å and 2 Ge at 2.27 Å, where Si had 2 Si at 2.36 Å and 2 Ge at 2.39 Å. At a charge of 0, it has 2 Si at 2.18 Å and 2 Ge at 2.31 Å, where Si had 2 Si at 2.36 Å and 2 Ge at 2.39 Å.", "These energies put the crystal 8 meV per atom above its competing phases of other formulas, which is within the functional's error, so it is taken as level with them, which narrows the chemical potentials' range or fixes them.", "The following capture's numbers are only for information, and aren't settled, since a carrier has a wide orbital, which so small a cell confines. At a charge of −1 the defect can capture an electron from the conduction-band bottom, which frees 0.61 eV. The atoms then move, by 0.8 amu^½ Å in mass-weighted distance, and give 0.08 eV to phonons, so the emission peaks at 0.53 eV. They relax too little within the cell for the phonons' energy to be told from noise, but by a classical estimate the band is 0.15 eV wide at half its height at 300 K. As it came, that energy is 51 meV, for a Huang–Rhys factor of 1.6, which is only for information. The two states' parabolas cross 0.90 eV up, which is the classical barrier to capture without light. Any error in HSE06's gap passes into these energies.", "The level (0/−1) is probably shallow, since nearly all of its depth is the correction for the cell's size.", "The chemical potentials rest on energies at 0 K in r²SCAN, by our DFT code, of the elements, the host and any competing phases, each relaxed within its symmetry and searched for lower magnetic states in small cells. Those phases were picked from lists of known and predicted crystals by earlier calculations and learned potentials' estimates, so one may have been missed. Unmeasured cells that seem to be only the host with a little of the guest weren't counted."], "on HSE06": ["Our DFT code then relaxed the perfect cell and three of the defect's structures in HSE06, on the same lattice. The perfect cell's atoms hardly moved. The valence-band top and the gap of 0.91 eV are HSE06's by our DFT code for the crystal's own cell, whose atoms were relaxed likewise, but on a k-mesh and with its symmetry kept. That narrowed the gap by 0.01 eV.", "A carrier is widely spread in the hybrid. In so small a cell such a hole's exchange with itself and the size correction tend to make its level too deep, and it may really be shallow.", "At each structure's end our DFT code searched for a lower electronic state, with the net spin free. The atoms were held in that search, so it can miss a state that is lower only once they have moved. For the states that count it found none more than 0.03 eV lower.", "With r²SCAN, VASP also relaxed the states that are stable or nearly so in a larger supercell, of 96 atoms whose images lie 13.5 Å apart, and corrected them likewise. That changed their energies by +0.28 eV at 0, +0.11 eV at −1 and −0.05 eV at −2. In that cell they and the perfect crystal were last relaxed with four k-points in place of one, which by itself changed their energies by up to 0.01 eV, except that a state with a trapped or a widely spread carrier kept one, and takes that change from a state without it. HSE06 wasn't run in that cell, and its energies at those charges are given the same changes. A still larger cell might move a level by up to as much again, either way. Any other charge takes the change of the nearest one that was repeated.", "As the Fermi level rises through the gap, the defect's charge goes from 0 to −1, then −2. (0/−1) lies 0.14 eV above the valence-band top and 0.77 eV below the conduction-band bottom. (−1/−2) lies 0.41 eV above the valence-band top and 0.50 eV below the conduction-band bottom. No positive state was found to be stable in the gap.", "Counting from the valence-band top, the study from r²SCAN's energies, in HSE06's gap of 0.92 eV on r²SCAN's structure, has (0/−1) at 0.05 eV; (−1/−2) at 0.31 eV.", "At a charge of −2, it has 2 Si at 2.22 Å and 2 Ge at 2.23 Å, where Si had 2 Si at 2.36 Å and 2 Ge at 2.39 Å. At a charge of −1, with one unpaired electron and 40% of the atoms' spin on two Ge, one Be and two Si, it has 2 Si at 2.21 Å and 2 Ge at 2.28 Å, where Si had 2 Si at 2.36 Å and 2 Ge at 2.39 Å. At a charge of 0, it has 2 Si at 2.19 Å and 2 Ge at 2.33 Å, where Si had 2 Si at 2.36 Å and 2 Ge at 2.39 Å.", "The defect's own relaxation in HSE06 gained 0.01 eV at 0, 0.01 eV at −1 and 0.00 eV at −2. At a charge of 0 and −1 a carrier has a wide orbital, which in so small a cell gains up to 0.13 eV too much by exchange with itself, so it may be bound that much less.", "The following capture's numbers are only for information, and aren't settled, since a carrier has a wide orbital, which so small a cell confines. At a charge of −1 the defect can capture an electron from the conduction-band bottom, which frees 0.50 eV. The atoms then move, by 0.9 amu^½ Å in mass-weighted distance, and give 0.08 eV to phonons, so the emission peaks at 0.42 eV. They relax too little within the cell for the phonons' energy to be told from noise, but by a classical estimate the band is 0.16 eV wide at half its height at 300 K. As it came, that energy is 50 meV, for a Huang–Rhys factor of 1.7, which is only for information. The two states' parabolas cross 0.52 eV up, which is the classical barrier to capture without light. Any error in HSE06's gap passes into these energies."], "on DD-RSH-CAM": ["Our DFT code then relaxed the perfect cell and three of the defect's structures in DD-RSH-CAM, on the same lattice. The perfect cell's atoms hardly moved. The valence-band top and the gap of 0.86 eV are DD-RSH-CAM's by our DFT code for the crystal's own cell, whose atoms were relaxed likewise, but on a k-mesh and with its symmetry kept. That narrowed the gap by 0.03 eV. DD-RSH-CAM's share of exact exchange falls from 100% at short range to 8% at long range, which is the inverse of the crystal's electronic permittivity, and is half way between at 0.4 Å.", "A carrier is widely spread in the hybrid. In so small a cell such a hole's exchange with itself and the size correction tend to make its level too deep, and it may really be shallow.", "At each structure's end our DFT code searched for a lower electronic state, with the net spin free. The atoms were held in that search, so it can miss a state that is lower only once they have moved. For the states that count it found none more than 0.03 eV lower.", "With r²SCAN, VASP also relaxed the states that are stable or nearly so in a larger supercell, of 96 atoms whose images lie 13.5 Å apart, and corrected them likewise. That changed their energies by +0.28 eV at 0, +0.11 eV at −1 and −0.05 eV at −2. In that cell they and the perfect crystal were last relaxed with four k-points in place of one, which by itself changed their energies by up to 0.01 eV, except that a state with a trapped or a widely spread carrier kept one, and takes that change from a state without it. DD-RSH-CAM wasn't run in that cell, and its energies at those charges are given the same changes. A still larger cell might move a level by up to as much again, either way. Any other charge takes the change of the nearest one that was repeated.", "As the Fermi level rises through the gap, the defect's charge goes from 0 to −1, then −2. (0/−1) lies 0.18 eV above the valence-band top and 0.68 eV below the conduction-band bottom. (−1/−2) lies 0.43 eV above the valence-band top and 0.43 eV below the conduction-band bottom. No positive state was found to be stable in the gap.", "Counting from the valence-band top, the study from r²SCAN's energies, in HSE06's gap of 0.9 eV, has (0/−1) at 0.05 eV; (−1/−2) at 0.31 eV. That puts (0/−1) 0.88 eV and (−1/−2) 0.61 eV below HSE06's conduction-band bottom.", "At a charge of −2, it has 2 Si at 2.22 Å and 2 Ge at 2.22 Å, where Si had 2 Si at 2.36 Å and 2 Ge at 2.39 Å. At a charge of −1, with one unpaired electron and 38% of the atoms' spin on two Ge, one Be and two Si, it has 2 Si at 2.21 Å and 2 Ge at 2.28 Å, where Si had 2 Si at 2.36 Å and 2 Ge at 2.39 Å. At a charge of 0, it has 2 Si at 2.19 Å and 2 Ge at 2.32 Å, where Si had 2 Si at 2.36 Å and 2 Ge at 2.39 Å.", "The defect's own relaxation in DD-RSH-CAM gained 0.01 eV at 0, 0.01 eV at −1 and 0.00 eV at −2. At a charge of 0 and −1 a carrier has a wide orbital, which in so small a cell gains up to 0.16 eV too much by exchange with itself, so it may be bound that much less.", "The following capture's numbers are only for information, and aren't settled, since a carrier has a wide orbital, which so small a cell confines. At a charge of −2 the defect can capture a hole from the valence-band top, which frees 0.43 eV. The atoms then move, by 0.9 amu^½ Å in mass-weighted distance, and give 0.08 eV to phonons, so the emission peaks at 0.35 eV. They relax too little within the cell for the phonons' energy to be told from noise, but by a classical estimate the band is 0.16 eV wide at half its height at 300 K. As it came, that energy is 49 meV, for a Huang–Rhys factor of 1.7, which is only for information. The two states' parabolas cross 0.36 eV up, which is the classical barrier to capture without light. Any error in DD-RSH-CAM's gap passes into these energies."]}, "run_times": ["HSE06 single point, with a search for lower states, in our DFT code, 2 runs (48 atoms): 65 to 89 s each on 8 vCPUs (AMD EPYC, Intel Xeon).", "HSE06 relaxation, with a search for lower states, in our DFT code, 4 runs (48 atoms): 29 to 540 s each on 8 vCPUs (AMD EPYC, Intel Xeon).", "HSE06 band edges of the host in our DFT code (4 atoms): 4 s on 16 vCPUs (AMD EPYC).", "HSE06 relaxation of the host's own cell in our DFT code (4 atoms): 11 s on 8 vCPUs (Intel Xeon).", "HSE06 band edges of the host in our DFT code (4 atoms): 14 s on 8 vCPUs (Intel Xeon).", "DD-RSH-CAM single point, with a search for lower states, in our DFT code, 2 runs (48 atoms): 68 to 147 s each on 8 vCPUs (AMD EPYC, Intel Xeon).", "DD-RSH-CAM relaxation, with a search for lower states, in our DFT code, 4 runs (48 atoms): 33 to 621 s each on 8 vCPUs (AMD EPYC, Intel Xeon).", "DD-RSH-CAM band edges of the host in our DFT code (4 atoms): 4 s on 16 vCPUs (AMD EPYC).", "DD-RSH-CAM relaxation of the host's own cell in our DFT code (4 atoms): 11 s on 8 vCPUs (AMD EPYC).", "DD-RSH-CAM band edges of the host in our DFT code (4 atoms): 12 s on 8 vCPUs (Intel Xeon).", "HSE06 single point of a reference in our DFT code, 2 runs (2 atoms): 7 to 12 s each on 8 vCPUs (AMD EPYC).", "r²SCAN single point, with a search for lower states, in our DFT code, 4 runs (48 atoms): 25 to 98 s each on 8 vCPUs (AMD EPYC, Intel Xeon).", "r²SCAN single point of a reference in our DFT code, 2 runs (2 atoms): 2 to 3 s each on 8 vCPUs (AMD EPYC)."]}